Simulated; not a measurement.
{"formula": "Ba3Bi2TeO9", "space_group": "P-3c1", "property": "an insulator's band gap by Slater's half-occupation idea, a semilocal stand-in for GW", "method": {"name": "the DFT-1/2 method, starting from the crystal as relaxed in r²SCAN", "program": "VASP 6.6.1; Quantum ESPRESSO 7.5 for the free atoms' tabulated potentials", "run_in": "PBEsol-1/2", "in_general": "Ferreira, Marques and Teles's method (2008) adds to PBEsol the change in an atom's potential on losing half an electron, cut off to give the widest gap. It is self-consistent, without spin–orbit coupling. Against Tran and Blaha's measured gaps (2017), ours average 0.3 eV too wide for 32 semiconductors (at worst 1.0), and too narrow for five wide-gap oxides (0.5), seven wide-gap halides (1.0), and copper(I) oxide and halides (0.9). Quantum ESPRESSO's atomic code gives that change in the potential, and VASP the levels. Our own scripts trim the change, add it to the PAW data, choose the shells and radii, and find the band edges.", "caveats": ["Its base functional and its rule for d shells were kept here partly because the alternatives overshot measured gaps further, and this crystal may have been among those compared."]}, "values": {"band_gap_in_PBEsol-1/2_in_eV": 3.33, "excess_of_the_least_direct_gap_over_the_band_gap_in_PBEsol-1/2_in_eV": 0.07}, "structure": {"cell": {"a": 6.212, "c": 14.819}, "sites": [["Ba", "2a", 0, 0, 0.25], ["Ba", "4d", "1/3", "2/3", 0.081], ["Bi", "4d", "1/3", "2/3", 0.3324], ["Te", "2b", 0, 0, 0], ["O", "6f", 0.4459, 0, 0.25], ["O", "12g", 0.0759, 0.2857, 0.9248]], "relaxed_in": "r²SCAN", "starting_structure": "a measured one from the Crystallography Open Database"}, "notes_on_the_results": {"notes": ["Band gap in PBEsol-1/2, by VASP, on the structure that r²SCAN gave: 3.33 eV, indirect, from a point near k = (0.14, 0.06, 0) to a point near k = (0, 0.37, 0.28). At their nearest, the two edges' k-points lie 0.27 Å⁻¹ apart. The least direct gap is 3.40 eV, at Γ. Here k is in the reciprocal axes of the conventional cell.", "In plain PBEsol, the valence top's projection on the atoms' orbitals is 63% O p and 22% Bi s. Bi 6s held at least a quarter of the top at a later stage, once another shell had been corrected. Half an electron was taken from each of O 2p and Bi 6s.", "The radii were scanned on a coarser k-mesh, where plain PBEsol gives a gap of 2.19 eV. Each shell was scanned with the other kept shells corrected. With O 2p's potential cut off at 1.08, 1.27 and 1.48 Å, the gap is 3.19, 3.36 and 3.29 eV, against 2.24 without it, so 1.31 Å was taken, at the peak of a curve through those. With Bi 6s's potential cut off at 1.24, 1.45 and 1.69 Å, the gap is 3.27, 3.36 and 3.30 eV, against 2.96 without it, so 1.47 Å was taken, at the peak of a curve through those.", "With the correction, the projection is 61% O p and 24% Bi s at the valence top, and 34% O p, 27% Bi p and 26% Te s at the conduction bottom.", "Band gap in r²SCAN itself, by our DFT code in the ground state: 2.61 eV, indirect, from a point near k = (0.01, 0.25, 0.11) to Γ."]}, "run_times": {"this_calculation": ["VASP, PBEsol-1/2 ground state and band-edge search, with the coarser runs that choose the correction (30 atoms, 36 k-points): 35 min on 16 vCPUs (AMD EPYC)."]}}